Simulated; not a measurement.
{"formula": "(NH4)2SO4", "space_group": "Pna2_1", "property": "effective masses", "method": {"name": "r²SCAN+rVV10 without spin–orbit coupling or phonons, as the bare bands' conductivity masses, averaged over each edge's carriers at 300 K", "program": "The DFT code and BoltzTraP2 26.3.1"}, "notes": ["A carrier's mass is the harmonic mean over directions.", "The distance to the next band is the least at one k-point, among the states within 0.1 eV of the edge.", "Values are capped at 50 mₑ. A heavier mass is only rough, and the interpolation's noise can make it far too light.", "Coordinates of k are in the reciprocal axes of the conventional cell.", "The remaining notes are on the crystal's structure and ground state.", "In a crystal of molecules, the gap in r²SCAN+rVV10 was typically 35 to 45% narrower than by G₀W₀ in our tests."], "caution": "Some of these results are doubtful; see the notes after them.", "values": {"electron_mass_mₑ": 0.52, "electron_density_of_states_mass_mₑ": 0.51, "effective_density_of_conduction_states_at_300_K_per_cm3": 9.3e+18, "conduction_bottom_at": "Γ", "distance_to_the_next_conduction_band_eV": 1.33, "hole_mass_mₑ": 19, "hole_masses_by_direction_mₑ": {"along a": 8.4, "along c": 35, "along b": "over 50"}, "hole_density_of_states_mass_mₑ": 19, "effective_density_of_valence_states_at_300_K_per_cm3": 2.1e+21, "valence_top_at": "near k = (0, 0, 0.28)", "distance_to_the_next_valence_band_eV": 0.0}, "structure": {"cell": {"a": 7.87, "b": 10.392, "c": 5.876}, "sites": [["N", "4a", 0.0172, 0.1978, 0], ["N", "4a", 0.176, 0.3922, 0.4806], ["H", "4a", 0.0178, 0.2959, 0.0017], ["H", "4a", 0.0418, 0.1631, 0.1616], ["H", "4a", 0.0565, 0.3598, 0.4354], ["H", "4a", 0.1007, 0.8366, 0.4547], ["H", "4a", 0.1089, 0.1646, 0.8883], ["H", "4a", 0.1828, 0.4067, 0.6543], ["H", "4a", 0.1965, 0.4782, 0.3956], ["H", "4a", 0.2347, 0.8258, 0.9309], ["S", "4a", 0.242, 0.0746, 0.4866], ["O", "4a", 0.0582, 0.0895, 0.4466], ["O", "4a", 0.1615, 0.6547, 0.822], ["O", "4a", 0.2138, 0.6166, 0.2219], ["O", "4a", 0.2063, 0.4372, 0.9585]], "relaxed_in": "r²SCAN+rVV10", "starting_structure": "a measured one from the Crystallography Open Database"}, "ground_state": {"method": "r²SCAN+rVV10", "program": "dft", "energy_above_hull_meV_per_atom": 0, "magnetic_order": "none"}, "notes_on_the_results": {"notes": ["The valence band comes within 0.02 eV of its top at Γ too.", "Holes, whose edge lies at a point near k = (0, 0, 0.28): 8.45 mₑ along a, 34.7 along c and 70 along b, with a harmonic mean of 18.6. Their band comes within 0.02 eV of that edge at Γ, where the gap counts as direct. Their density-of-states mass, with all bands and valleys, is 19.3 mₑ. At the edge's own wavevector, the next band lies 0.04 eV lower. Among the states within 0.1 eV of the edge, that vertical distance falls to zero."], "on_the_method": {"known_error": "We have no test on crystals of molecules or on bands as narrow as its holes', whose masses depend strongly on the functional, and whose real carriers often hop as small polarons."}}, "run_times": {"this_property": ["r²SCAN+rVV10 single point with band energies, 6 runs (60 atoms, 24 k-points): from 10 s (bands at 1 k-point) to 90 s (bands at 320 k-points) on 16 vCPUs (AMD EPYC), summing to 5.0 min.", "BoltzTraP2, band interpolation and Boltzmann transport (60 atoms, 13 bands, 229 irreducible k-points): 4 s on 4 vCPUs (AMD EPYC).", "Together these used 80 vCPU-minutes."]}}